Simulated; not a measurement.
{"formula": "ZrO2", "space_group": "P2_1/c", "property": "the elastic constants, and the bulk, shear and Young's moduli, in a hybrid", "method": {"name": "small strains in a hybrid, starting from the crystal as relaxed in PBE0", "program": "dft", "run_in": "PBE0", "as_run": ["The DFT code strained the relaxed crystal in PBE0. Its stresses are corrected for a coarse k-mesh by runs of r²SCAN."], "by_quantity": ["bulk modulus: PBE0, Hill's mean"], "in_general": "The crystal is strained slightly along each independent direction, in the hybrid that relaxed it and its own magnetic order. Each cell's atoms are relaxed on a coarse k-mesh, and r²SCAN's change of stress on a fine one corrects for that, except in a magnetic or correlated insulator, or where a strain nearly closes r²SCAN's gap. The moduli are Hill's means at 0 K. The DFT code relaxes the crystal and each strained cell's atoms, and gives the stresses. Our own scripts combine them and fit the constants."}, "notes": ["The DFT code strained the relaxed crystal in PBE0. Its stresses are corrected for a coarse k-mesh by runs of r²SCAN."], "values": {"bulk_modulus_in_GPa": 207, "shear_modulus_in_GPa": 96, "Young's_modulus_in_GPa": 249}, "structure": {"cell": {"a": 5.151, "b": 5.198, "c": 5.323, "beta": 99.51}, "sites": [["Zr", "4e", 0.2246, 0.0419, 0.2908], ["O", "4e", 0.0486, 0.7434, 0.5229], ["O", "4e", 0.4336, 0.1724, 0.6504]], "relaxed_in": "PBE0", "starting_structure": "a measured one from the Crystallography Open Database"}, "notes_on_the_results": {"notes": ["Elastic constants in GPa (atoms relaxed under strains of about 1%, x along a and y in the plane of a and b): C₁₁ = 342, C₁₂ = 178, C₁₃ = 105, C₂₂ = 393, C₂₃ = 171, C₃₃ = 286, C₄₄ = 87.7, C₅₅ = 91.7, C₆₆ = 130, C₁₅ = 45.4, C₂₅ = −6.1, C₃₅ = 2.3, C₄₆ = −10.3.", "A polycrystal, by Hill's mean: bulk modulus 207 GPa, shear modulus 95.7 GPa, Young's modulus 249 GPa, Poisson's ratio 0.30.", "Held at the hybrid's lattice and not its own, and with its atoms relaxed, r²SCAN gives a bulk modulus of 189 GPa and a shear modulus of 90.3 GPa."]}, "run_times": {"this_calculation": ["r²SCAN relaxation in a fixed cell for the elastic constants, 9 runs (12 atoms, 126 k-points): from 11 s (6 steps) to 45 s (7 steps) on 16 vCPUs, summing to 3.2 min.", "PBE0 relaxation in a fixed cell for the elastic constants, 8 runs (12 atoms, 3×3×3 k-mesh): from 44 s (6 steps) to 66 s (5 steps) on 16 vCPUs, summing to 7.7 min.", "r²SCAN single point for the elastic constants, 16 runs (12 atoms): from 3 s (3×3×3 k-mesh) to 15 s (126 k-points) on 4 vCPUs, summing to 1.8 min.", "Together these used 3.0 vCPU-hours."]}}